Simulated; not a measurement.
{"formula": "Ca3Ir4Al7", "space_group": "C2/m", "property": "orbital make-up of the electronic states", "method": {"name": "r²SCAN, with Löwdin's projections of the states", "program": "our DFT code", "known_error": "In our tests on 61 crystals, our DFT code and VASP agreed within 0.05 eV on a centre and 1 point on a share nine times in ten, but another choice of orbitals often changes a share by 10 to 60% of itself, and typically moves a centre by 0.1 eV, or by 0.3 for an early metal's d and 0.7 for a metal's p."}, "notes": ["Our DFT code projects the states on free atoms' orbitals, made orthogonal by Löwdin's method, and our own script averages over energy, so counts and shares are approximate.", "A shell's centre is the mean energy of the middle 80% of its filled states, over all its element's atoms, and its marks are the means around their 10% and 90% points. Its count includes its share of the bonds, so a formally empty shell has one too.", "Energies are from the Fermi level, and states are counted down to −12 eV, or −17 for Al 3p. A shell may have gaps between its marks, so its centre is a mean and needn't be a level. Weight in a distant band can pull a mark far out, and the centre too.", "Densities of states are of both spins, and are converged to about 5%, except beside narrow peaks and in dips. Those at the Fermi level are averaged over about 0.1 eV, so beside a steep edge they take in its tail.", "The rest of the states lies in shells that aren't named, such as most elements' outer s, or in no orbital, as between the atoms. Most metals' empty p shells aren't projected on, so their neighbours' counts and shares take in part of that weight.", "The empty d shell of Ca is projected on for the shares, and not for the counts.", "The d shell of Ca is wide enough to take in part of the neighbours' states, so its weight at the Fermi level can be too high.", "These states are calculated without spin–orbit coupling, which would split Ir 5d."], "values": {"filled_shells": {"Ir 5d": {"electrons_per_atom": 8.4, "centre_eV": -2.75, "lower_mark_eV": -4.4, "upper_mark_eV": -1.3}, "Al 3p": {"electrons_per_atom": 2.2, "centre_eV": -3.4, "lower_mark_eV": -6.9, "upper_mark_eV": -0.5}}, "states_at_the_fermi_level_per_eV_per_atom": 0.41, "mean_states_per_eV_per_atom_in_ranges_from_the_fermi_level": {"−1.5 to 0 eV": 0.45, "−0.3 to 0 eV": 0.47, "0 to 0.3 eV": 0.37, "0 to 1.5 eV": 0.41}, "shares_at_the_fermi_level_percent": {"Al 3p": 43, "Ir 5d": 28, "Ca 3d": 15, "the rest": 14}, "states_at_the_fermi_level_per_eV_per_atom_of_its_element": {"Ca 3d": 0.28, "Ir 5d": 0.4, "Al 3p": 0.35}}, "structure": {"cell": {"a": 15.476, "b": 4.23, "c": 9.522, "beta": 125.02}, "sites": [["Ca", "2a", 0, 0, 0], ["Ca", "4i", 0.3084, 0, 0.3006], ["Ir", "4i", 0.1075, 0, 0.819], ["Ir", "4i", 0.3345, 0, 0.7151], ["Al", "2c", 0, 0, 0.5], ["Al", "4i", 0.1621, 0, 0.4199], ["Al", "4i", 0.3114, 0, 0.9744], ["Al", "4i", 0.4959, 0, 0.7207]], "relaxed_in": "r²SCAN", "starting_structure": "a calculated one from the Alexandria database"}, "ground_state": {"method": "r²SCAN", "program": "our DFT code", "energy_above_hull_meV_per_atom": 113, "magnetic_order": "none"}, "notes_on_the_results": {"notes": ["Within 1.5 eV of the Fermi level the density of states, per eV and atom and averaged over about 0.1 eV, is highest (0.55) at −0.55 eV. Within 1.5 eV of the Fermi level it is lowest (0.33) at +1.35 eV."]}, "run_times": {"this_property": ["Our DFT code, r²SCAN single point with density of states, 2 runs (14 atoms, 9×9×9 k-mesh, 17×17×17 k-mesh for the density of states): 1.8 to 4.6 min each on 16 vCPUs.", "Of these, the runs added for the analysis of the shells (methods run: r²SCAN) used 73 vCPU-minutes.", "Of these, the runs added for the analysis of the Fermi level (methods run: r²SCAN) used 28 vCPU-minutes.", "A calculation may also rest on runs that weren't added for it."]}}